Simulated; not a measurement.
{"formula": "Y2GeO5", "space_group": "P2_1/c", "property": "Seebeck coefficient against doping and temperature", "of": {"carriers": "electrons"}, "method": {"name": "Boltzmann equation at a constant relaxation time, on HSE06's bands with spin–orbit coupling, as our own script fitted them to its levels and r²SCAN's", "program": "The DFT code and BoltzTraP2 26.3.1", "known_error": "In our only tests with gaps over 1 eV in r²SCAN, on three oxides and TiCoSb, whose gaps reach 2.2 eV, it fell short of all 14 measured coefficients, typically by a third."}, "notes": ["BoltzTraP2 interpolated the bands from 170 k-points that symmetry leaves distinct, and misses further points near the edges by about 1 meV.", "Each mass is that of one parabolic band with as many electrons and the same conductivity or Seebeck coefficient.", "The values without an axis are for grains of all orientations side by side. In so low a symmetry the axes are the conductivity's principal ones, which are found anew at each doping and temperature.", "While one sign of carrier conducts, the coefficient depends on how the relaxation time changes with energy, and not on its length. The second set of values has scattering in proportion to the density of states, which in doped crystals missed measurements by more, nearly always falling short, and sometimes had the wrong sign.", "The highest power factor is sought among the dopings of 10¹⁷ to 10²¹ per cm³ that give the coefficient the carriers' own sign, and leave the Fermi level within 0.5 eV of the gap.", "Doping only moves the Fermi level in the static crystal's bands, which is crude at 10²¹ per cm³. Phonon drag and polarons are left out, and whether the crystal can be so doped or so heated isn't calculated.", "The remaining notes are on the crystal's structure and ground state.", "The gap in r²SCAN is typically 20 to 30% too narrow, by our tests."], "caution": "Some of these results are doubtful; see the notes after them.", "values": {"net_doping_per_cm3": [1e+18, 1e+19, 1e+20, 1e+21], "seebeck_coefficient_microvolt_per_K": {"300 K": [-399, -209, -67, null], "600 K": [-490, -294, -122, null], "900 K": [-544, -347, -164, null]}, "seebeck_coefficient_with_scattering_by_density_of_states_microvolt_per_K": {"300 K": [-348, -164, -41, null], "600 K": [-438, -245, -81, null], "900 K": [-490, -294, -116, null]}, "seebeck_coefficient_by_axis_microvolt_per_K": {"best conducting": {"300 K": [-399, -209, -67, null], "600 K": [-490, -295, -122, null], "900 K": [-545, -348, -165, null]}, "second": {"300 K": [-399, -208, -66, null], "600 K": [-489, -294, -122, null], "900 K": [-543, -347, -164, null]}, "third": {"300 K": [-399, -209, -67, null], "600 K": [-489, -294, -121, null], "900 K": [-543, -346, -163, null]}}, "conductivity_over_relaxation_time_1e18_per_ohm_m_s": {"300 K": [0.057, 0.57, 5.3, null], "600 K": [0.055, 0.54, 5.2, null], "900 K": [0.052, 0.52, 5.0, null]}, "conductivity_over_relaxation_time_by_axis_1e18_per_ohm_m_s": {"best conducting": {"300 K": [0.061, 0.6, 5.7, null], "600 K": [0.058, 0.58, 5.5, null], "900 K": [0.056, 0.56, 5.3, null]}, "second": {"300 K": [0.057, 0.57, 5.3, null], "600 K": [0.055, 0.54, 5.1, null], "900 K": [0.052, 0.52, 4.9, null]}, "third": {"300 K": [0.054, 0.54, 5.0, null], "600 K": [0.052, 0.51, 4.9, null], "900 K": [0.049, 0.49, 4.7, null]}}, "fermi_level_above_the_conduction_band_bottom_eV": {"300 K": [-0.05, 0.02, 0.15, null], "600 K": [-0.17, -0.04, 0.14, null], "900 K": [-0.3, -0.11, 0.11, null]}, "conductivity_mass_in_electron_masses": {"300 K": [0.49, 0.5, 0.53, null], "600 K": [0.51, 0.52, 0.54, null], "900 K": [0.54, 0.54, 0.57, null]}, "seebeck_mass_in_electron_masses": {"300 K": [0.48, 0.48, 0.49, null], "600 K": [0.49, 0.49, 0.5, null], "900 K": [0.49, 0.49, 0.5, null]}, "highest_power_factor_over_relaxation_time_1e10_W_per_m_K2_s": {"300 K": 2.8, "600 K": 7.7, "900 K": 14}, "doping_at_that_power_factor_per_cm3": {"300 K": 3e+19, "600 K": 8e+19, "900 K": 1e+20}, "seebeck_coefficient_at_that_power_factor_microvolt_per_K": {"300 K": -131, "600 K": -136, "900 K": -140}, "gap_of_these_bands_eV": 5.71}, "structure": {"cell": {"a": 9.33, "b": 6.914, "c": 6.77, "beta": 99.67}, "sites": [["Y", "4e", 0.0303, 0.1193, 0.2299], ["Y", "4e", 0.3496, 0.142, 0.9911], ["Ge", "4e", 0.2993, 0.6009, 0.9911], ["O", "4e", 0.105, 0.1206, 0.918], ["O", "4e", 0.1092, 0.6462, 0.9743], ["O", "4e", 0.2817, 0.0673, 0.2877], ["O", "4e", 0.3617, 0.0717, 0.6724], ["O", "4e", 0.4017, 0.691, 0.4921]], "relaxed_in": "r²SCAN", "starting_structure": "a calculated one from the Alexandria database"}, "ground_state": {"method": "r²SCAN", "program": "dft", "energy_above_hull_meV_per_atom": 0, "magnetic_order": "none"}, "notes_on_the_results": {"notes": ["The bands are r²SCAN's, corrected by a fit to HSE06's own levels at 36 k-points. Near the edges the fit misses a point that is left out of it by about 3 meV, on average.", "The bands have a gap of 5.71 eV, against a gap of 4.61 eV in r²SCAN with spin–orbit coupling.", "Within 0.3 eV of their bottom, the conduction bands have minima at Γ (one valley).", "A null Seebeck coefficient at one doping is where the Fermi level would lie over 0.5 eV beyond the gap, which wasn't calculated."]}, "run_times": {"this_property": ["r²SCAN+SOC single point with band energies, 6 runs (32 atoms, 24 k-points): from 17 s (bands at 6 k-points) to 62 s (bands at 43 k-points) on 16 vCPUs, summing to 4.9 min.", "Gaussian-process model of a hybrid's correction to the bands, 3 runs: 1 to 2 s each on 4 vCPUs (AMD EPYC), summing to 5 s.", "HSE06+SOC single point with band energies, 5 runs (32 atoms, 12 k-points, bands at 6 k-points, light settings): 87 s to 2.3 min each on 32 vCPUs (AMD EPYC), summing to 9.8 min.", "BoltzTraP2, band interpolation and Boltzmann transport (32 atoms, 26 bands, 170 irreducible k-points): 5 s on 4 vCPUs (AMD EPYC).", "BoltzTraP2, band interpolation and search for valleys (32 atoms, 26 bands, 170 irreducible k-points): 3 s on 4 vCPUs (AMD EPYC).", "Together these used 6.6 vCPU-hours."]}}